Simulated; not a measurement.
{"formula": "NiSeS", "space_group": "P2_13", "property": "band gap", "method": {"name": "HSE06, without phonons or spin–orbit coupling", "program": "dft", "known_error": "In our tests on 44 magnetic insulators of 3d metals, HSE06 missed the measured gap, mostly an edge of absorption, by 0.7 eV on average, and was usually too wide."}, "notes": ["Whether the gap is direct is judged in the zone of the magnetic cell, which is twice as large as the crystal's primitive cell and folds its bands.", "HSE06 can open a false gap in a magnetic chalcogenide, pnictide or intermetallic compound of V, Cr, Fe, Co or Ni that is really a metal, or make a real gap far too wide: in one of our tests three times the measured one.", "The remaining notes are on the crystal's structure and ground state.", "r²SCAN's large moments can open a gap in a chalcogenide or pnictide of Fe, Co or Ni that is really a metal, as FeSe is, though a real gap may also be over twice as wide.", "r²SCAN can choose the wrong magnetic order, or give one to a crystal that really has none."], "caution": "The crystal's structure or ground state is in some doubt; see the notes after the results.", "structure": {"cell": {"a": 5.865}, "sites": [["Ni", "4a", 0.0099, 0.0099, 0.0099], ["Se", "4a", 0.388, 0.388, 0.388], ["S", "4a", 0.6079, 0.6079, 0.6079]], "relaxed_in": "r²SCAN", "starting_structure": "a calculated one from the Open Quantum Materials Database"}, "values": {"band_gap_eV": 1.93, "gap_type": "indirect", "least_direct_gap_eV": 2.04}, "ground_state": {"method": "r²SCAN", "program": "dft", "energy_above_hull_meV_per_atom": 18, "band_gap_eV": 0.5, "magnetic_order": "antiferromagnetic"}, "notes_on_the_results": {"notes": ["The remaining notes are on the crystal's structure and ground state.", "In its magnetic order, a distortion strains the crystal by up to 0.3% and shifts atoms by up to 0.02 Å, which is averaged out in the structure that is given."]}, "run_times": {"this_property": ["HSE06 single point with band energies (24 atoms, 18 k-points, bands at 13 k-points, spin-polarised): 2.5 min on 16 vCPUs (AMD EPYC)."]}}